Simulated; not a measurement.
{"formula": "Zn3Ti2O7", "space_group": "Cmc2_1", "property": "Bader charges", "method": {"name": "r²SCAN, with Bader's analysis of the density", "program": "our DFT code", "known_error": "In our tests on over 100 crystals, our DFT code's and VASP's mean charges of an element differed by 0.01 e in the median, and by about 0.3 e at most, in perchlorates, where our DFT code's match a calculation with all the electrons."}, "notes": ["A Bader charge is not an oxidation state: in a salt it's usually smaller, and in an alloy it also counts how the atoms share the space.", "Our own script averages the atoms' charges, and gives any maximum of the density on a bond between two like atoms of a non-metal or metalloid to those atoms.", "The remaining notes are on the crystal's structure and ground state.", "The gap in r²SCAN is typically 20 to 30% too narrow, by our tests."], "structure": {"cell": {"a": 18.09, "b": 5.168, "c": 5.225}, "sites": [["Zn", "4a", 0, 0.2442, 0], ["Zn", "8b", 0.1991, 0.2717, 0.0772], ["Ti", "8b", 0.1037, 0.2527, 0.5421], ["O", "4a", 0, 0.1319, 0.5875], ["O", "8b", 0.0779, 0.4283, 0.2042], ["O", "8b", 0.1299, 0.0777, 0.8441], ["O", "8b", 0.2046, 0.3588, 0.4567]], "relaxed_in": "r²SCAN", "starting_structure": "a calculated one from the Alexandria database"}, "values": {"mean_charges_e": {"Zn": 1.36, "Ti": 2.35, "O": -1.25}, "mean_basin_volumes_Å3": {"Zn": 9.3, "Ti": 6.8, "O": 11.5}}, "ground_state": {"method": "r²SCAN", "program": "our DFT code", "energy_above_hull_meV_per_atom": 68, "magnetic_order": "none"}, "run_times": {"this_property": ["Our DFT code, r²SCAN single point with Bader charges (24 atoms, 200 k-points): 18 s on 16 vCPUs (AMD EPYC)."]}}